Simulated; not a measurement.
{"formula": "Ta14NbW", "space_group": "Cmmm", "property": "plasma frequency and Fermi velocity", "method": {"name": "r²SCAN", "program": "The DFT code and BoltzTraP2 26.3.1", "known_error": "In our tests on 28 metals, its plasma frequencies missed the measured ones by 13% in the median and were mostly too high, most of all in the magnets Fe and FeSn, at 1.7 and 2.6 times the measured."}, "notes": ["BoltzTraP2 interpolated the bands from 13520 irreducible k-points. The sums over the Fermi surface are at 300 K, without spin–orbit coupling. The plasma frequency is Drude's, unscreened. All electrons are taken to have one mean free path λ, which isn't calculated. Correlations that make electrons heavier are left out."], "structure": {"cell": {"a": 6.592, "b": 9.33, "c": 9.306}, "sites": [["Ta", "2a", 0, 0, 0], ["Ta", "2b", 0.5, 0, 0], ["Ta", "4e", 0.25, 0.25, 0], ["Ta", "4f", 0.25, 0.25, 0.5], ["Ta", "8n", 0, 0.2504, 0.2473], ["Ta", "8o", 0.2473, 0, 0.2566], ["Nb", "2c", 0.5, 0, 0.5], ["W", "2d", 0, 0, 0.5]], "relaxed_in": "r²SCAN", "starting_structure": "a calculated one from the Alexandria database"}, "values": {"plasma_frequency_eV": 6.76, "rms_fermi_velocity_1e5_m_per_s": 5.31, "resistivity_times_mean_free_path_1e-16_ohm_m2": 6.06, "lowest_plasma_frequency_eV": 5.73, "highest_plasma_frequency_eV": 8.02, "resistivity_times_mean_free_path_along_best_axis_1e-16_ohm_m2": 4.33, "resistivity_times_mean_free_path_along_worst_axis_1e-16_ohm_m2": 8.43}, "ground_state": {"method": "r²SCAN", "program": "dft", "energy_above_hull_meV_per_atom": 11, "magnetic_order": "none"}, "notes_on_the_results": {"notes": ["The plasma frequency is 8.02 eV along a, 6.32 along b and 5.73 along c, with a root mean square of 6.76. On their own k-mesh, these sums have 1.11 states per eV and atom at the Fermi level.", "The resistivity times λ is 4.33 × 10⁻¹⁶ Ω m² along a, 6.87 along b and 8.43 along c, with a harmonic mean of 6.06."]}, "run_times": {"this_property": ["r²SCAN single point with band energies, 36 runs (16 atoms, 144 k-points): from 17 s (bands at 55 k-points) to 1.8 min (bands at 772 k-points) on 16 vCPUs, summing to 32 min.", "BoltzTraP2, band interpolation and Boltzmann transport, 5 runs (16 atoms, 17 bands): from 8 s (140 irreducible k-points) to 45 s (2,316 irreducible k-points) on 4 vCPUs (AMD EPYC), summing to 87 s.", "BoltzTraP2, band interpolation and Boltzmann transport, 2 runs (16 atoms, 17 bands): 2.4 min (6,636 irreducible k-points) and 12 min (13,520 irreducible k-points) on 32 vCPUs.", "Together these used 16 vCPU-hours."]}}